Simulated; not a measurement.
{"formula": "La2ZnIn2", "space_group": "C2/m", "property": "electric field gradients and quadrupole couplings", "method": {"name": "r²SCAN", "program": "dft", "known_error": "In our tests on 74 crystals, none a known magnet or with a U, 83 quadrupole couplings lay typically 10% from the measured ones, but small ones can be far off, and in four salts with nearly degenerate d orbitals Fe's Mössbauer splittings were mostly 1.6 to 3 times too large."}, "notes": ["The gradients are for atoms at rest. Vzz is the tensor's principal value of largest size. A coupling is the size of eQVzz/h, for the isotope's tabulated quadrupole moment Q (Stone, IAEA, INDC(NDS)-0833, 2021). A site's number counts its element's sites in the structure's order.", "Spin–orbit coupling is left out, which can move the gradients at and beside In. In our tests it moved some heavy elements' by next to nothing, and Bi's in Bi₂Se₃ by over half.", "The gradients are those of the magnetic state, whose order, uneven filling of the orbitals or slight distortion can give a site a gradient or an asymmetry that the structure's symmetry forbids. Where it makes a site's atoms differ, the largest is given. An NQR line leaves out the hyperfine field of that order, which would split it."], "caution": "Some of these results are doubtful; see the notes after them.", "structure": {"cell": {"a": 11.498, "b": 4.836, "c": 11.52, "beta": 117.84}, "sites": [["La", "4i", 0.0226, 0, 0.3377], ["La", "4i", 0.1801, 0, 0.0928], ["Zn", "4i", 0.2732, 0, 0.6525], ["In", "4i", 0.3539, 0, 0.434], ["In", "4i", 0.4876, 0, 0.1254]], "relaxed_in": "r²SCAN", "starting_structure": "a calculated one from the Alexandria database"}, "values": {"sites": {"La1": {"Vzz_1e21_V_per_m2": 6.95, "asymmetry": 0.23, "isotope": "139La", "quadrupole_coupling_size_MHz": 34.6, "highest_NQR_line_MHz": 7.38}, "La2": {"Vzz_1e21_V_per_m2": -4.08, "asymmetry": 0.57, "isotope": "139La", "quadrupole_coupling_size_MHz": 20.3, "highest_NQR_line_MHz": 4.2}, "Zn": {"Vzz_1e21_V_per_m2": 3.08, "asymmetry": 0.62, "isotope": "67Zn", "quadrupole_coupling_size_MHz": 9.08, "highest_NQR_line_MHz": 2.56}, "In1": {"Vzz_1e21_V_per_m2": 7.2, "asymmetry": 0.32, "Vzz_axis": "at 75° to its shortest bond (to Zn)", "isotope": "115In", "quadrupole_coupling_size_MHz": 134, "highest_NQR_line_MHz": 22.2}, "In2": {"Vzz_1e21_V_per_m2": 8.96, "asymmetry": 0.71, "Vzz_axis": "along c (towards a neighbouring In)", "isotope": "115In", "quadrupole_coupling_size_MHz": 167, "highest_NQR_line_MHz": 26.7}}}, "ground_state": {"method": "r²SCAN", "program": "dft", "energy_above_hull_meV_per_atom": 26, "magnetic_order": "ferromagnetic", "kind_of_order_is_decided_in_this_method": false}, "notes_on_the_results": {"notes": ["By Löwdin's projections, In1's p orbital along the axis of Vzz holds 0.80 electrons, and the two across it 0.93 each on average; In2's p orbital along the axis of Vzz holds 0.75 electrons, and the two across it 0.92 each on average. These counts move charge from anions to cations, so they compare only between sites with like neighbours, and to about 0.03 electron. In our tests an imbalance of under 0.2 electron followed the gradient poorly.", "At La1, La2 and Zn, a coarser mesh of k-points may change the gradient by up to a quarter, or by 0.04 × 10²¹ V/m² where it is small.", "The remaining notes are on the crystal's structure and ground state.", "The magnetic order is undecided, since a rougher run with opposed spins, which are slight within the atomic spheres, ended near or below parallel spins and wasn't followed up. DFT often gives a metal weak moments that the real one lacks, so this one's may not be real."]}, "run_times": {"this_property": ["r²SCAN single point with electric field gradients, 2 runs (10 atoms, spin-polarised): 1.8 min (800 k-points) and 3.3 min (1,512 k-points) on 16 vCPUs (AMD EPYC).", "r²SCAN single point (10 atoms, 300 k-points, spin-polarised): 52 s on 16 vCPUs (AMD EPYC).", "Together these used 95 vCPU-minutes."]}}